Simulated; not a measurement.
{"formula": "HfSnCl6", "space_group": "P-31c", "property": "refractive index and optical absorption", "method": {"name": "r²SCAN+rVV10 by independent particles, moved to HSE06's gap, without excitons, local fields, phonons or spin–orbit coupling", "program": "dft", "known_error": "In our tests on 54 crystals with direct gaps over 1.2 eV, it missed the refractive index measured below the gap by 3% on average, while Abbe numbers were about a quarter too high, and absorption near the edge was often only half the measured."}, "notes": ["Local fields would lower the index and the absorption most for light polarised perpendicular to its layers. In our tests on four layered semiconductors, that index less the one within the layers was 0.2 to 0.6 too high, so a large birefringence may be half the real one, and a small one many times too small or of the wrong sign.", "The onsets rest on HSE06's gap, which is too narrow in such halides, and leave out excitons, which lower a real edge and so take back part of that error. In our tests on five, that gap lay from 1.5 eV under the measured edge of absorption to 0.3 above it.", "Coordinates of k are in the reciprocal axes of the conventional cell.", "The remaining notes are on the crystal's structure and ground state.", "The gap of a halide in r²SCAN+rVV10 is typically 25 to 35% too narrow, by our tests."], "caution": "Some of these results are doubtful; see the notes after them.", "structure": {"cell": {"a": 6.861, "c": 11.44}, "sites": [["Hf", "2c", "1/3", "2/3", 0.25], ["Sn", "2a", 0, 0, 0.25], ["Cl", "12i", 0.0416, 0.3728, 0.1261]], "relaxed_in": "r²SCAN+rVV10", "starting_structure": "a calculated one from the Open Quantum Materials Database"}, "values": {"refractive_index_at_long_wavelengths": 1.97, "electronic_permittivity": 3.88, "refractive_index_at_589_nm": 2.05, "refractive_index_at_589_nm_by_polarisation": {"across c": 2.1, "along c": 1.94}, "birefringence_at_long_wavelengths": 0.125, "birefringence_at_589_nm": 0.158, "abbe_number": 17, "onset_of_direct_absorption_at_1_per_μm_eV": 4.21, "onset_above_band_gap_eV": 0.04, "onset_of_direct_absorption_at_10_per_μm_eV": 4.22, "direct_absorption_at_589_nm_per_μm": 0, "efficiency_of_an_ideal_solar_cell_0.5_μm_thick_by_direct_absorption_percent": 0.0}, "ground_state": {"method": "r²SCAN+rVV10", "program": "dft", "energy_above_hull_meV_per_atom": 7, "magnetic_order": "none"}, "notes_on_the_results": {"notes": ["Every transition is moved up by 0.73 eV, which makes the least direct gap 4.21 eV, as in HSE06. The band gap in HSE06 is 4.17 eV, and without phonons nothing is absorbed between the two.", "The transition across r²SCAN+rVV10's least direct gap, at a point near k = (0.18, 0.18, 0.38), is weak: its Kane energy 2|p|²/m is 0.80 eV, as a mean over polarisations (1.2 across c and 0.07 along c). The first transition at that point whose mean Kane energy is 1 eV or more lies 0.16 eV higher. But absorption is strong just above that gap, so the transition across the least direct gap doesn't describe the edge.", "The polarisations' onsets lie close together: their spread, from where one reaches 1 per μm to where all do, is 0.01 eV.", "Up to 11 eV, the mean ε₂, smoothed by 0.1 eV, has 7 peaks, of which the lowest in energy and the most prominent are 8.3 at 4.4 eV, 5.7 at 5.8 eV, 4.1 at 7.3 eV and 4.2 at 9.0 eV.", "Spin–orbit coupling, which is left out, narrows the least direct gap by 0.08 eV, and may move the onsets by as much."]}, "run_times": {"this_property": ["HSE06 single point with band energies (16 atoms, 18 k-points, bands at 7 k-points): 57 s on 16 vCPUs (Intel Xeon).", "r²SCAN+rVV10 single point with independent-particle optics (16 atoms, 48 k-points, 175 bands, k·p interpolation between the k-points): 1.7 min on 4 vCPUs (Intel Xeon).", "r²SCAN+rVV10 single point with independent-particle optics (16 atoms, 48 k-points, 1 k-point for the optics, 45 empty bands): 52 s on 4 vCPUs (Intel Xeon).", "Together these used 25 vCPU-minutes."]}}